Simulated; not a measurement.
{"formula": "H4B2O4", "space_group": "P2_1/c", "property": "relaxed structure and ground state", "method": {"name": "RPBE", "program": "dft", "in_general": "The crystal is relaxed with density functional theory in a plane-wave PAW code, using RPBE, a GGA functional, with spin. DFT starts from a learned potential's guess (PET-MAD or PET-OMat) where that lies near the starting structure, and from the starting structure too where the guess goes far. A few collinear magnetic orders are tried wherever a moment survives, and the relaxation keeps the starting symmetry unless such an order lowers it. All this is at 0 K, for perfectly ordered crystals, without zero-point energy, spin–orbit coupling, a Hubbard U or long-range dispersion forces."}, "notes": ["Its formula, as written here, counts as 2 formula units."], "caution": "Some of these results are doubtful; see the notes after them.", "values": {"volume_Å3_per_atom": 13.73, "density_g_per_cm3": 1.08, "formation_energy_eV_per_atom": -1.288, "band_gap_eV": 5.0, "least_direct_gap_eV": 5.01, "magnetic_order": "none"}, "structure": {"cell": {"a": 10.399, "b": 7.882, "c": 9.163, "beta": 132.99}, "sites": [["H", "4e", 0.0598, 0.2104, 0.0592], ["H", "4e", 0.2106, 0.5596, 0.71], ["H", "4e", 0.3312, 0.6145, 0.3296], ["H", "4e", 0.3851, 0.1693, 0.8865], ["B", "4e", 0.0815, 0.5745, 0.0812], ["B", "4e", 0.4254, 0.0814, 0.4259], ["O", "4e", 0.0579, 0.7513, 0.5581], ["O", "4e", 0.2513, 0.0579, 0.2517], ["O", "4e", 0.2489, 0.5199, 0.2471], ["O", "4e", 0.4797, 0.2516, 0.9812]], "relaxed_in": "RPBE", "starting_structure": "a measured one from the Crystallography Open Database", "before_relaxation": {"space_group": "P2_1/c", "cell": {"a": 7.409, "b": 7.666, "c": 7.042, "beta": 116.04}, "sites": [["H", "4e", 0.048, 0.211, 0.042], ["H", "4e", 0.208, 0.546, 0.708], ["H", "4e", 0.328, 0.605, 0.334], ["H", "4e", 0.392, 0.176, 0.901], ["B", "4e", 0.08, 0.5763, 0.0839], ["B", "4e", 0.4235, 0.0816, 0.4243], ["O", "4e", 0.0537, 0.7468, 0.5591], ["O", "4e", 0.2462, 0.0551, 0.2479], ["O", "4e", 0.2498, 0.5226, 0.2543], ["O", "4e", 0.4758, 0.2485, 0.9797]]}}, "measured": ["The calculation began from the structure of COD 7050579 (Baber et al., New Journal of Chemistry, 2003, doi:10.1039/b302496m)."], "notes_on_the_results": {"notes": ["Relaxed H₄B₂O₄ (its formula unit is taken as H₂BO₂): space group P2_1/c, 40 atoms in the primitive cell, 13.73 Å³ per atom, 1.08 g/cm³", "Neighbours: H1, H2, H3 and H4 have 1 O at 0.98 to 0.99 Å, and face 1 O at 1.84 to 1.93 Å (O–H···O 161 to 167°). B1 and B2 have 2 O at 1.38 to 1.39 Å (116° apart) and 1 B at 1.74 Å. O1, O2, O3 and O4 have 1 H at 0.98 to 0.99 Å and 1 B at 1.38 to 1.39 Å.", "The strongest bonds, judged by their lengths, form separate H₄B₂O₄ groups, and the shortest contact between those is H–O at 1.84 Å. Between atoms other than H it is O–O at 2.81 Å.", "DFT ends in this structure both from the starting structure and from a learned potential's guess.", "Formation energy: −1.288 eV per atom, from H₂ molecules, α-rhombohedral B (space group R-3m) and O₂ molecules.", "Magnetism: no moments survive from a start with parallel spins.", "Band gap (RPBE): 5.00 eV, indirect, from a point near k = (0.17, 0, 0.08) to Γ. At their nearest, the two edges' k-points lie 0.20 Å⁻¹ apart. The least direct gap is 5.01 eV, at Γ. Here k is in the reciprocal axes of the conventional cell."], "on_the_method": {"caveats": ["Its layers, chains or molecules are all but unbound in this functional, so its volume probably depends on where the relaxation stopped."]}}, "run_times": {"this_calculation": ["The learned potential PET-MAD, first guess at the structure, which DFT may not use (40 atoms): 18 s on 4 vCPUs (AMD EPYC).", "RPBE single point, 2 runs (40 atoms, 36 k-points, spin-polarised): 5 s each on 16 vCPUs (AMD EPYC).", "RPBE relaxation, 5 runs (40 atoms): from 4 s (3×3×3 k-mesh, 2 steps) to 27 s (36 k-points, 18 steps) on 16 vCPUs, summing to 59 s.", "RPBE single point with band energies, 2 runs (40 atoms, 3×3×3 k-mesh): 5 s (bands at 24 k-points) and 7 s (bands at 55 k-points) on 16 vCPUs (AMD EPYC).", "Together these used 23 vCPU-minutes."]}}